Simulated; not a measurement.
{"formula": "Ca3SiO5", "space_group": "P6_3mc", "property": "lattice thermal conductivity", "of": {"temperature_K": 600}, "method": {"name": "the phonons' Boltzmann equation with three-phonon, four-phonon and isotope scattering, and wave-like tunnelling between branches, on forces from r²SCAN", "program": "The DFT code, phono3py 4.13 and FourPhonon 1.3, with our own scripts for the force constants", "known_error": "In our test of r²SCAN near 300 K on 7 crystals with such strongly damped phonons, it was typically a factor of 1.4 from the measured value, and mostly too low."}, "notes": ["The crystal is taken as perfectly ordered, and any mixing of its elements on one kind of site, as in a solid solution, would usually lower the conductivity, and greatly if their masses differ widely.", "The conductivity is a mean over directions, for the perfect lattice as it is at 0 K, whether or not that survives to this temperature.", "The force constants were fitted to the forces in 78 randomly displaced supercells, with Born charges found by perturbation theory with r²SCAN.", "The strongest bonds set the cubic forces' share, which says little of a loosely held atom.", "The carriers' medians are weighted by the heat that each mode carries, and that of the free path needn't be the product of the other two. These medians follow whichever modes still carry the heat, so more scattering can raise them.", "Branches are counted from the lowest at each wavevector.", "The phonons' mesh has 441 wavevectors, and a listed mode's share of the heat is that of all its equivalent wavevectors together. The modes nearest Γ also stand for the longer waves that the mesh misses, so their shares, and those of the lowest frequencies, depend on the mesh. The four-phonon rates are sampled at random, so the lifetime and share of a mode that is scattered mostly that way can be far off.", "Tunnelling between branches is in the conductivity, and is left out of the shares of the heat and of the medians.", "An element's sites are numbered in the order in which the structure lists them.", "Wavevectors q are in the reciprocal axes of the conventional cell.", "The remaining notes are on the crystal's structure and ground state.", "The gap in r²SCAN is typically 20 to 30% too narrow, by our tests."], "caution": "Some of these results are doubtful; see the notes after them.", "values": {"conductivity_W_per_m_K": 2.0, "conductivity_by_axis_W_per_m_K": {"a": 1.9, "b": 1.9, "c": 2.0}, "isotopically_pure_conductivity_W_per_m_K": 2.0, "conductivity_in_100_nm_grains_W_per_m_K": 1.8, "conductivity_by_axis_within_one_100_nm_grain_W_per_m_K": {"a": 1.8, "b": 1.8, "c": 1.9}, "frequency_below_which_heat_is_carried_in_100_nm_grains_cm-1": {"50%": 91, "90%": 398}, "percent_of_heat_by_the_lowest_three_branches_in_100_nm_grains": 59, "lattice_thermal_diffusivity_mm2_per_s": 0.71, "isochoric_heat_capacity_MJ_per_m3_K": 2.78, "heat_carriers": {"median_free_path_nm": 5.9, "median_speed_km_per_s": 3.7, "median_lifetime_ps": 1.5, "percent_of_heat_capacity_that_carries_half_the_heat": 1.1}, "frequency_below_which_heat_is_carried_cm-1": {"50%": 89, "90%": 335}, "percent_of_heat_by_frequency_cm-1": {"0 to 50": 20, "50 to 100": 40, "100 to 150": 16, "150 to 200": 8, "200 to 250": 3, "250 to 300": 2, "300 to 350": 1, "350 to 400": 1, "400 to 450": 3, "450 to 500": 2, "over 500": 5}, "percent_of_heat_by_branch": {"1": 18, "2": 25, "3": 20, "4": 8, "5": 2, "6": 2, "7 to 54": 24}, "modes_that_carry_the_most_heat": [{"branch": 3, "at": "q = (1/7, 0, 0)", "equivalent_wavevectors": 6, "frequency_cm-1": 62, "speed_km_per_s": 7.9, "lifetime_ps": 4.0, "percent_of_heat": 7.8}, {"branch": 1, "at": "q = (1/7, 0, 1/9)", "equivalent_wavevectors": 12, "frequency_cm-1": 42, "speed_km_per_s": 4.1, "lifetime_ps": 7.3, "percent_of_heat": 6.5}, {"branch": 2, "at": "q = (1/7, 0, 0)", "equivalent_wavevectors": 6, "frequency_cm-1": 35, "speed_km_per_s": 4.4, "lifetime_ps": 7.9, "percent_of_heat": 4.8}, {"branch": 3, "at": "q = (1/7, 0, 1/9)", "equivalent_wavevectors": 12, "frequency_cm-1": 75, "speed_km_per_s": 7.1, "lifetime_ps": 1.4, "percent_of_heat": 3.9}, {"branch": 2, "at": "q = (1/7, 0, 1/9)", "equivalent_wavevectors": 12, "frequency_cm-1": 44, "speed_km_per_s": 4.1, "lifetime_ps": 3.5, "percent_of_heat": 3.0}, {"branch": 3, "at": "q = (0, 0, 1/9)", "equivalent_wavevectors": 2, "frequency_cm-1": 46, "speed_km_per_s": 6.5, "lifetime_ps": 5.0, "percent_of_heat": 2.1}, {"branch": 1, "at": "q = (1/7, 0, 0)", "equivalent_wavevectors": 6, "frequency_cm-1": 31, "speed_km_per_s": 3.9, "lifetime_ps": 3.9, "percent_of_heat": 1.9}, {"branch": 2, "at": "q = (1/7, 1/7, 0)", "equivalent_wavevectors": 6, "frequency_cm-1": 61, "speed_km_per_s": 4.5, "lifetime_ps": 3.6, "percent_of_heat": 1.7}], "heat_capacity_weighted_anharmonic_linewidth_percent_of_frequency": 5.5, "cubic_forces_at_classical_thermal_displacements_percent_of_harmonic": 21, "four_phonon_percent_of_heat_carrying_phonons_scattering": 21, "tunnelling_percent_of_conductivity": 31}, "structure": {"cell": {"a": 7.193, "c": 5.464}, "sites": [["Ca", "6c", 0.1511, 0.8489, 0], ["Si", "2b", "1/3", "2/3", 0.464], ["O", "2a", 0, 0, 0.2573], ["O", "2b", "1/3", "2/3", 0.161], ["O", "6c", 0.2095, 0.7905, 0.5631]], "relaxed_in": "r²SCAN", "starting_structure": "a calculated one from the Materials Project"}, "ground_state": {"method": "r²SCAN", "program": "dft", "energy_above_hull_meV_per_atom": 28, "magnetic_order": "none"}, "notes_on_the_results": {"notes": ["The conductivity would be 24% higher without four-phonon scattering, and unchanged in the relaxation-time approximation.", "Our own correction for the longest sound waves, which phono3py's mesh samples poorly, gives 9% of the conductivity.", "The grains' walls are taken to scatter every phonon. The conductivity in grains includes 0.61 W/(m K) of tunnelling, which was calculated again with the walls' scattering added to the modes' widths. The values by axis within one grain include tunnelling.", "Tunnelling isn't calculated again for the mean values without four-phonon scattering and with one isotope of each element, but is held at 0.61 W/(m K).", "By the fitted force constants, the lowest optical mode at Γ is 55 cm⁻¹, moving the atoms mostly perpendicular to c, with 53% of its kinetic energy on Ca and 47% on O (47% on O3); and the lowest mode of the waves that double the cell, at M, is 81 cm⁻¹, moving the atoms mostly along c, with 70% of its kinetic energy on Ca and 23% on O (12% on O3). A mode can be low because its atoms are heavy, so these shares needn't show which atom is held most loosely.", "At 600 K its phonons are strongly damped. Heat then also shifts their frequencies, which is left out, and can change the value by a third or more.", "A separate calculation of its harmonic spectrum, by frozen waves, found no imaginary mode at its own wavevectors.", "The remaining notes are on the crystal's structure and ground state.", "Another structure of this formula, one from the Materials Project in space group P-1, lies 12 meV per atom below the crystal."]}, "run_times": {"this_property": ["Drawing of randomly displaced supercells: 2 s on 4 vCPUs (Intel Xeon).", "r²SCAN single point, 38 runs: from 8 s (54 atoms, 4 k-points) to 48 s (90 atoms, 2×2×2 k-mesh) on 4 vCPUs, summing to 12 min.", "r²SCAN single point, 44 runs: from 6 s (72 atoms, 4 k-points) to 21 s (90 atoms, 6 k-points) on 16 vCPUs (AMD EPYC), summing to 8.2 min.", "r²SCAN DFPT permittivity and Born charges with their ground state (18 atoms, 80 k-points, further k-points of its own for the field's response): 27 s on 16 vCPUs (Intel Xeon).", "phono3py and FourPhonon, phonon Boltzmann transport with three-phonon scattering and randomly sampled four-phonon processes, after a fit of force constants to given forces (18 atoms, 441 three-phonon q-points): 2.5 min on 16 vCPUs (AMD EPYC).", "Together these used 3.8 vCPU-hours."]}}